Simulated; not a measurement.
{"formula": "Ti4In3Al", "space_group": "P4/mmm", "property": "magnetic moments under pressure", "method": {"name": "r²SCAN, from cells of slightly less and more volume with the shape and atoms relaxed, at 0 K", "program": "dft", "known_error": "In our tests of r²SCAN on three strongly magnetic metals, the net moment's fall with pressure was within 12% of the measured one in two of them, but three times too small in YFe₂, and in 29 crystals whose d ln m/d ln V was 1 or more, another meta-GGA found no magnetic order in half, and typically differed by a factor of two in the rest."}, "notes": ["The remaining notes are on the crystal's structure and ground state.", "r²SCAN can give a metal moments that are too large, or that the real one lacks, and can choose the wrong order."], "caution": "The crystal's structure or ground state is in some doubt; see the notes after the results.", "values": {"log_moment_slope_with_log_volume": 2.56, "hydrostatic_bulk_modulus_GPa": 102}, "structure": {"cell": {"a": 2.936, "c": 17.036}, "sites": [["Ti", "2g", 0, 0, 0.1289], ["Ti", "2g", 0, 0, 0.3885], ["In", "1c", 0.5, 0.5, 0], ["In", "2h", 0.5, 0.5, 0.2584], ["Al", "1d", 0.5, 0.5, 0.5]], "relaxed_in": "r²SCAN", "starting_structure": "a calculated one from the Alexandria database"}, "ground_state": {"method": "r²SCAN", "program": "dft", "energy_above_hull_meV_per_atom": 5, "magnetic_order": "antiferromagnetic"}, "notes_on_the_results": {"notes": ["With 2% less and more volume (steps of 0.02 in ln V), and the shape and atoms relaxed, in the same magnetic order, the pressure changes by +2.12 and −1.95 GPa, which is a bulk modulus of 102 GPa. Each 1% of volume changes a by 0.31% and c by 0.39%.", "The integral of the spin density's size, which is 0.29 μB per atom, changes by −5.33% when squeezed and by +4.90% when stretched, so d ln m/d ln V is 2.56.", "The remaining notes are on the crystal's structure and ground state.", "In its magnetic order, a distortion strains the crystal by up to 0.4%, which is averaged out in the structure that is given."]}, "run_times": {"this_property": ["r²SCAN relaxation in a fixed cell, 8 runs (16 atoms, 288 k-points, spin-polarised): from 24 s to 78 s (both of those: 3 steps) on 16 vCPUs, summing to 6.2 min."]}}